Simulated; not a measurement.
{"material": "amorphous Ta₀.₅Ti₀.₅O₁.₆₄N₀.₄₁ on GaN", "family": "amorphous insulators on GaN and silicon carbide", "design": {"channel": "GaN", "host": "Ti", "guest": "Ta", "share": 0.5, "nitrogen": 0.2}, "what": "one cell of amorphous Ta₀.₅Ti₀.₅O₁.₆₄N₀.₄₁", "formula": "Ta17Ti17N15O54", "method": "Quenched from the melt with the learned potential PET-MAD, which also gave the vibrations, and relaxed with its cell in r²SCAN (our DFT code). The gap with vibrations is from one snapshot, so its difference from the gap at rest is noisy. A gap is at Γ. It passes over one filled level for every 20 anions, and up to as many empty ones that are spread over fewer than ten atoms. The optical permittivity is from r²SCAN in VASP.", "check_against_measurements": {"summary": "Barriers for holes were compared with 18 photoemission values from three groups, mostly of simple oxides on GaN. A change of insulator within one group's values was 0.63 eV off, against 1.03 eV for predicting no change, but among the metal oxides alone it was hardly better than predicting no change. Barriers for electrons failed the same check (1.6 eV off, no better than no change), and oxynitrides, the interface's own dipole and the other properties are unchecked.", "properties": {"barrier for holes": {"bar": "missed, with an error in a change of 0.63 eV, where 0.5 was allowed and predicting no change gives 1.03", "least_change_taken_as_resolved": "0.65 eV"}}, "failed": {"barrier for electrons": "an error in a change of 1.63 eV, against a bar of 0.50 and 1.60 for predicting no change"}}, "known_limit": "Against 12 measured cases on GaN and SiC, ten of this method's conduction edges were within about 0.8 eV, as often high as low. MgO's was about 3 eV too low, and that of an oxide of Al and Ti 1.5 eV too high. So a change in the barrier for electrons between insulators was no better than predicting none.", "caveats": ["By our own rule, a cell is partly crystallised if its cations' strongest Bragg peak is over half a perfect crystal's. Glassy ones have 0.15 to 0.4 of it, and some lie between.", "The hybrid's gaps of these glasses can miss those of real films by about 2 eV either way. Silica's is 9.9 eV against a measured 8.9 (Afanas'ev and Stesmans, 2000), and MgO's barriers on GaN are 2.3 eV for holes and 0.1 for electrons, against a measured 1.2 and 2.8 (Supardan and colleagues, 2019)."], "quench_ps": 14.1, "partly_crystallised": false, "density_g_cm3": 5.543, "optical_permittivity_zz": 5.011, "gap_ev": {"r2scan": 2.869, "hse06": 3.647, "dielectric_dependent_pbe0": 4.091, "dielectric_dependent_pbe0_with_vibrations": 3.932}, "cations": {"Ta": {"anions_around": 5.471, "median_bond_angstrom": 1.96}, "Ti": {"anions_around": 5.0, "median_bond_angstrom": 1.928}}, "largest_force_left_ev_angstrom": 0.041, "structure_from_learned_potential": {"lattice_angstrom": [[11.455, 0.0, 0.0], [0.0, 11.455, 0.0], [0.0, 0.0, 11.455]], "sites_fractional": [["O", 0.784, 0.8429, 0.9099], ["Ta", 0.7621, 0.9621, 0.4937], ["Ta", 0.6789, 0.9037, 0.781], ["O", 0.6326, 0.2524, 0.6715], ["Ta", 0.7325, 0.2631, 0.413], ["O", 0.1626, 0.3366, 0.4414], ["O", 0.4542, 0.0556, 0.5017], ["Ta", 0.9161, 0.1787, 0.2019], ["O", 0.9204, 0.7006, 0.8035], ["O", 0.7859, 0.6194, 0.0215], ["Ti", 0.3072, 0.1542, 0.9921], ["O", 0.7679, 0.376, 0.9688], ["O", 0.5426, 0.5025, 0.6494], ["O", 0.6562, 0.1541, 0.0516], ["O", 0.7201, 0.9751, 0.3073], ["Ti", 0.3423, 0.6836, 0.4315], ["O", 0.9816, 0.7589, 0.253], ["N", 0.2932, 0.5461, 0.5181], ["Ti", 0.0334, 0.1295, 0.945], ["N", 0.7656, 0.1324, 0.5124], ["O", 0.2388, 0.6986, 0.0562], ["Ta", 0.2505, 0.8282, 0.7648], ["O", 0.894, 0.8936, 0.4243], ["O", 0.4402, 0.0692, 0.987], ["N", 0.3073, 0.88, 0.9134], ["O", 0.8311, 0.6157, 0.5615], ["O", 0.084, 0.2434, 0.8481], ["O", 0.3601, 0.5199, 0.1146], ["O", 0.1842, 0.9367, 0.2226], ["O", 0.0148, 0.5793, 0.099], ["Ti", 0.5141, 0.3481, 0.7097], ["Ti", 0.9632, 0.8493, 0.8737], ["Ti", 0.7502, 0.1384, 0.6918], ["N", 0.1712, 0.0566, 0.0094], ["O", 0.875, 0.2202, 0.7322], ["O", 0.4783, 0.0648, 0.2432], ["O", 0.948, 0.2247, 0.0505], ["Ti", 0.824, 0.5069, 0.9056], ["O", 0.9549, 0.0112, 0.8777], ["Ta", 0.3359, 0.9719, 0.2775], ["O", 0.2194, 0.6374, 0.2594], ["O", 0.6183, 0.88, 0.4876], ["N", 0.4417, 0.7148, 0.5572], ["O", 0.29, 0.1338, 0.3526], ["O", 0.3734, 0.3458, 0.3345], ["Ti", 0.3838, 0.578, 0.6484], ["Ta", 0.1725, 0.545, 0.0892], ["O", 0.4413, 0.6625, 0.2991], ["O", 0.5425, 0.3265, 0.8681], ["Ti", 0.6336, 0.2966, 0.9926], ["Ta", 0.681, 0.7731, 0.0367], ["O", 0.0971, 0.6082, 0.6467], ["Ti", 0.1357, 0.4745, 0.5398], ["Ti", 0.682, 0.5994, 0.6411], ["N", 0.3736, 0.8692, 0.1374], ["Ta", 0.8759, 0.4701, 0.4397], ["O", 0.5687, 0.2375, 0.3822], ["O", 0.4146, 0.2821, 0.588], ["Ti", 0.3988, 0.6869, 0.1526], ["Ti", 0.8739, 0.645, 0.1702], ["N", 0.7772, 0.7802, 0.1746], ["N", 0.9129, 0.0208, 0.1787], ["N", 0.7245, 0.4128, 0.4835], ["N", 0.96, 0.4636, 0.8234], ["Ti", 0.8662, 0.8928, 0.261], ["Ta", 0.4107, 0.3753, 0.1754], ["O", 0.1675, 0.4141, 0.203], ["O", 0.1895, 0.463, 0.9494], ["Ta", 0.6324, 0.0557, 0.1868], ["O", 0.5642, 0.828, 0.9001], ["Ti", 0.2357, 0.3697, 0.8213], ["Ta", 0.4659, 0.8873, 0.5582], ["O", 0.5321, 0.9292, 0.7], ["Ta", 0.9469, 0.5824, 0.691], ["Ta", 0.1972, 0.2811, 0.2968], ["Ta", 0.4253, 0.2035, 0.449], ["O", 0.5632, 0.3619, 0.1243], ["O", 0.7456, 0.5294, 0.7685], ["N", 0.317, 0.2533, 0.1242], ["O", 0.6673, 0.7371, 0.6981], ["Ta", 0.0968, 0.6875, 0.3512], ["O", 0.6812, 0.0638, 0.8222], ["N", 0.6126, 0.9217, 0.0954], ["Ti", 0.9917, 0.3325, 0.7303], ["N", 0.7866, 0.9534, 0.659], ["N", 0.0428, 0.5487, 0.417], ["O", 0.3107, 0.9107, 0.6406], ["O", 0.8906, 0.3195, 0.3546], ["Ta", 0.2014, 0.8853, 0.0523], ["O", 0.1903, 0.7607, 0.4587], ["O", 0.3143, 0.2392, 0.861], ["O", 0.307, 0.6765, 0.7533], ["O", 0.373, 0.8703, 0.3945], ["O", 0.1543, 0.3693, 0.6818], ["O", 0.0496, 0.828, 0.0046], ["O", 0.8357, 0.5583, 0.2922], ["Ti", 0.463, 0.9138, 0.9951], ["O", 0.0899, 0.849, 0.7692], ["O", 0.5381, 0.688, 0.0769], ["O", 0.7495, 0.1952, 0.2484], ["O", 0.0695, 0.1866, 0.2675], ["O", 0.3616, 0.442, 0.7562], ["N", 0.9597, 0.4233, 0.5908]]}, "structure_after_r2scan": {"lattice_angstrom": [[11.993, 0.105, 0.164], [0.105, 10.944, -0.221], [0.164, -0.221, 11.337]], "sites_fractional": [["O", 0.7556, 0.8363, 0.91], ["Ta", 0.7615, 0.9489, 0.4958], ["Ta", 0.6717, 0.8841, 0.7744], ["O", 0.6446, 0.2714, 0.6286], ["Ta", 0.7194, 0.279, 0.4465], ["O", 0.1787, 0.3495, 0.4351], ["O", 0.4649, 0.0652, 0.4925], ["Ta", 0.9065, 0.195, 0.2272], ["O", 0.9281, 0.7258, 0.8105], ["O", 0.7873, 0.5744, 0.0286], ["Ti", 0.3049, 0.1273, 0.973], ["O", 0.7348, 0.3176, 0.9243], ["O", 0.5416, 0.5136, 0.6519], ["O", 0.6863, 0.1285, 0.0656], ["O", 0.7257, 0.9649, 0.3097], ["Ti", 0.331, 0.6899, 0.433], ["O", 0.9839, 0.759, 0.243], ["N", 0.2888, 0.556, 0.5292], ["Ti", 0.0211, 0.1377, 0.9712], ["N", 0.764, 0.123, 0.5092], ["O", 0.2518, 0.7033, 0.0538], ["Ta", 0.2651, 0.8618, 0.7703], ["O", 0.8912, 0.8758, 0.4247], ["O", 0.4681, 0.0901, 0.9774], ["N", 0.3134, 0.9279, 0.9232], ["O", 0.8494, 0.6257, 0.5792], ["O", 0.0661, 0.2311, 0.8554], ["O", 0.3574, 0.51, 0.0975], ["O", 0.1941, 0.9402, 0.2323], ["O", 0.0235, 0.5788, 0.0859], ["Ti", 0.511, 0.3488, 0.6947], ["Ti", 0.993, 0.8615, 0.8764], ["Ti", 0.7494, 0.1411, 0.6883], ["N", 0.1566, 0.061, 0.0209], ["O", 0.8769, 0.2152, 0.7168], ["O", 0.4846, 0.0826, 0.2583], ["O", 0.9378, 0.2498, 0.0771], ["Ti", 0.8028, 0.4597, 0.9051], ["O", 0.9395, 0.0157, 0.9034], ["Ta", 0.3458, 0.9757, 0.2778], ["O", 0.1957, 0.6369, 0.2564], ["O", 0.6186, 0.8753, 0.488], ["N", 0.4342, 0.7241, 0.5525], ["O", 0.2903, 0.137, 0.3548], ["O", 0.3788, 0.3434, 0.3127], ["Ti", 0.3847, 0.5928, 0.6499], ["Ta", 0.1753, 0.5477, 0.0853], ["O", 0.4165, 0.6542, 0.2906], ["O", 0.5268, 0.296, 0.8361], ["Ti", 0.6192, 0.2112, 0.9453], ["Ta", 0.6751, 0.7689, 0.0434], ["O", 0.0951, 0.6072, 0.6712], ["Ti", 0.1354, 0.4782, 0.5468], ["Ti", 0.6907, 0.5724, 0.6345], ["N", 0.3807, 0.8736, 0.1352], ["Ta", 0.8887, 0.4853, 0.4528], ["O", 0.5705, 0.2736, 0.3947], ["O", 0.4081, 0.2899, 0.5792], ["Ti", 0.4041, 0.6789, 0.1393], ["Ti", 0.8826, 0.6276, 0.1573], ["N", 0.7907, 0.7736, 0.1589], ["N", 0.9178, 0.0297, 0.1922], ["N", 0.7297, 0.4535, 0.5008], ["N", 0.9469, 0.4539, 0.8315], ["Ti", 0.8712, 0.8876, 0.257], ["Ta", 0.4065, 0.3537, 0.1475], ["O", 0.1709, 0.4106, 0.1899], ["O", 0.1912, 0.4632, 0.9385], ["Ta", 0.6379, 0.0584, 0.2048], ["O", 0.5522, 0.8256, 0.9011], ["Ti", 0.2444, 0.3692, 0.8101], ["Ta", 0.4718, 0.9, 0.5573], ["O", 0.5305, 0.9353, 0.7053], ["Ta", 0.9488, 0.5839, 0.7096], ["Ta", 0.1966, 0.2766, 0.2869], ["Ta", 0.4283, 0.216, 0.433], ["O", 0.5404, 0.3093, 0.0805], ["O", 0.7449, 0.5229, 0.7707], ["N", 0.3057, 0.2263, 0.116], ["O", 0.6678, 0.735, 0.6867], ["Ta", 0.0892, 0.7052, 0.3566], ["O", 0.6666, 0.0877, 0.8245], ["N", 0.6044, 0.9123, 0.1132], ["Ti", 0.9953, 0.3199, 0.7322], ["N", 0.7789, 0.9583, 0.6661], ["N", 0.0428, 0.5649, 0.4332], ["O", 0.3219, 0.9412, 0.6444], ["O", 0.8792, 0.3169, 0.3846], ["Ta", 0.2035, 0.8934, 0.0644], ["O", 0.1902, 0.7795, 0.4564], ["O", 0.2979, 0.2198, 0.8481], ["O", 0.3123, 0.7003, 0.7632], ["O", 0.3783, 0.8747, 0.3952], ["O", 0.1535, 0.362, 0.684], ["O", 0.0684, 0.8233, 0.0074], ["O", 0.8601, 0.5469, 0.2893], ["Ti", 0.4696, 0.9267, 0.9971], ["O", 0.1102, 0.8798, 0.771], ["O", 0.5453, 0.6681, 0.0779], ["O", 0.7429, 0.201, 0.2766], ["O", 0.0606, 0.2034, 0.2794], ["O", 0.3643, 0.447, 0.7535], ["N", 0.9705, 0.4215, 0.5938]]}, "run_times": ["r²SCAN and HSE06 on the channel's crystal in our DFT code (4 atoms): 11 s on 16 vCPUs (Intel Xeon).", "melt, quench and vibrations of the glass with PET-MAD, 6 runs (103 atoms): 1,838 to 2,485 s each on 4 vCPUs (AMD EPYC).", "r²SCAN relaxation of the glass in our DFT code, 6 runs (103 atoms): 249 to 842 s each on 16 vCPUs (AMD EPYC, Intel Xeon).", "levels of the glass in our DFT code, once with HSE06 and twice with dielectric-dependent PBE0, 6 runs (103 atoms): 284 to 391 s each on 16 vCPUs (AMD EPYC, Intel Xeon).", "melt and quench of the insulator on the channel with PET-MAD, 10 runs (286 atoms): 745 to 3,928 s each on 16 vCPUs (AMD EPYC, Intel Xeon).", "r²SCAN relaxation of the stack in our DFT code, 10 runs (376 atoms): 342 to 1,274 s each on 16 vCPUs (AMD EPYC, Intel Xeon)."]}